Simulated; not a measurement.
{"material": "amorphous SiO₂/largely crystalline HfO₂ with an oxide layer of 75% Ga and 25% La", "family": "dipole layers between amorphous silica and largely crystalline hafnia", "design": {"dopant": "Ga", "codopant": "La", "share": 25}, "added_cations_1e14_per_cm2": {"Ga": 5.44, "La": 1.81}, "method": "Learned potentials made this structure. NEP89 quenched the two films, and PET-MAD relaxed them, and then, with every mass set to 25 u, melted the middle of the stack at 5000 K, held it at 3200 K for 4.5 ps, cooled it to 1400 K in 9 ps and then to 100 K, and relaxed it. r²SCAN at 500 eV (PAW, Γ point, dipole correction) then relaxed it for up to 12 steps, towards 0.12 eV/Å. Atoms tagged 0 stayed where the potentials put them, and those tagged 2 moved as one body. The undoped stacks' and crystalline oxides' values were calculated beforehand in the DFT code, with the same PAW files. A threshold shift is the vacuum step of a blank, which is the same stack with a layer of HfO₂, less this stack's.", "check_against_measurements": "This method missed its check: for six elements, differences between mean shifts were 0.32 V off, where 0.25 was allowed and predicting no change gives 0.44. That supports a large change's direction, and not its size. The other quantities are unchecked. No measured shift was compared for Ga.", "limits": "There is no silicon channel, gate metal or fixed charge, and the layer was put at the interface by hand. The potentials have no explicit long-range electrostatics. PET-MAD's energies favour large dipoles more than r²SCAN's do, so it probably exaggerates differences between layers. The slab's free faces can set its gap. The melt's height is fixed by an assumed volume for each oxide, which the added thickness mostly repeats.", "note": "This is one small glass. Its step scatters from glass to glass by 0.6 to 1.2 V, depending on the layer, so only the mean of many is a prediction. A state's shares are as the DFT code divides it among the atoms, and another division would give other shares.", "zero_of_the_shifts": "The blank only adds HfO₂ to HfO₂, which should shift nothing, yet its vacuum step lies 0.26 ± 0.05 V from that of the stack with no layer, for an unknown cause. So the zero of these shifts is unsure by about that much, and those from the blank were mostly more negative than the measured ones. This layer's mean shift is negative from the blank and positive from the stack with no layer, so the calculation doesn't show which way it moves a threshold.", "threshold_shift_of_all_cells_V": {"mean": -0.151, "standard_error": 0.07, "cells": 128, "mean_from_the_stack_with_no_layer": 0.114}, "r2SCAN": {"vacuum_step_hafnia_less_silica_eV": -2.189, "slab_gap_eV": 3.493, "highest_filled_state_shares": {"O": 0.95, "Si": 0.03, "Hf": 0.01, "La": 0.0, "Ga": 0.01}, "lowest_empty_state_shares": {"O": 0.18, "Si": 0.0, "Hf": 0.06, "La": 0.73, "Ga": 0.03}, "threshold_shift_V": 0.807, "largest_force_left_eV_per_angstrom": 0.625, "dopants": {"Ga": {"effective_coordination_number": 4.23, "oxygen_bond_angstrom": 1.882, "share_of_its_oxygens_on_Si": 0.25, "share_of_its_oxygens_on_Hf": 0.7}, "La": {"effective_coordination_number": 4.62, "oxygen_bond_angstrom": 2.425, "share_of_its_oxygens_on_Si": 0.09, "share_of_its_oxygens_on_Hf": 1.0}}, "Si_O_Si_bridges": 43, "oxygens_on_one_Si": 10, "O_O_bonds": 0}, "structure_from_the_learned_potentials": {"cell_angstrom": [10.5, 10.5, 29.0], "elements": "O O O O O O O O Si O Si O O O Si O Si O O Si O Si O O Si Si Si O O O Si O O O Si O Si O O O Si O O O O O O O O Si Si Si Si O Si O O O O Si O O Si O Si O Si O O O Si Si Hf O O Hf Hf O O O O Hf O O O O O Hf O Hf O O O O Hf O O Hf O Hf O Hf O O O O O O Hf O O O O Hf Hf Hf O Hf O O Hf O O O Hf O Hf O O O Hf Hf O O Hf O Hf O O O Hf O Hf O La O Ga O O O O O La O Ga Ga O Ga O O Ga O Ga O", "tags": "00101010110110110010100000011110010101010110100010100010111100111010101121212222121221211112112121121212221122221211212211212212212211211112121111111111111111111111", "positions_angstrom": [[5.346, 7.885, 5.604], [6.791, 5.822, 6.005], [7.496, 9.936, 10.36], [0.037, 2.566, 6.82], [6.45, 5.698, 12.674], [3.437, 4.273, 8.239], [8.955, 7.646, 10.319], [1.665, 0.792, 5.852], [4.084, 9.068, 11.615], [7.375, 1.946, 10.362], [1.586, 2.216, 6.614], [7.406, 4.861, 10.208], [0.997, 9.698, 10.342], [2.336, 8.826, 7.351], [8.023, 0.714, 9.558], [0.597, 1.716, 11.488], [7.77, 0.373, 6.453], [4.191, 5.452, 5.981], [4.295, 0.164, 11.557], [1.474, 7.513, 7.827], [5.463, 2.539, 12.042], [8.383, 5.905, 6.274], [7.542, 0.557, 8.049], [5.347, 9.317, 7.801], [9.937, 8.491, 6.064], [5.214, 8.133, 8.916], [2.143, 9.734, 5.99], [1.236, 4.18, 12.604], [10.388, 9.076, 14.329], [4.143, 8.549, 10.056], [10.485, 0.352, 10.883], [5.153, 6.782, 8.0], [8.458, 3.424, 8.14], [1.864, 3.507, 10.134], [2.932, 2.97, 9.054], [2.954, 2.295, 12.258], [5.375, 6.476, 6.403], [7.648, 8.421, 12.494], [8.534, 5.994, 7.9], [2.575, 8.568, 11.96], [9.028, 3.075, 6.642], [7.392, 10.117, 15.426], [9.906, 5.206, 9.844], [8.937, 9.77, 6.154], [0.583, 7.125, 11.593], [9.098, 7.178, 5.528], [3.725, 9.862, 5.549], [1.899, 6.135, 7.048], [9.635, 0.778, 9.563], [8.52, 4.809, 9.01], [7.632, 8.425, 10.83], [2.922, 4.879, 6.808], [5.168, 9.394, 6.172], [10.449, 7.977, 7.519], [10.477, 2.14, 15.515], [0.84, 8.941, 5.286], [6.446, 7.752, 9.94], [9.624, 10.229, 12.046], [1.435, 2.486, 14.891], [1.597, 2.958, 11.64], [6.382, 10.398, 5.739], [2.355, 1.893, 8.001], [1.484, 8.222, 10.794], [4.095, 2.183, 9.85], [7.023, 2.133, 11.943], [8.192, 1.866, 5.945], [4.218, 1.764, 11.415], [2.261, 3.598, 6.017], [1.759, 7.384, 9.41], [8.988, 4.465, 5.79], [9.791, 6.405, 10.956], [7.597, 4.916, 11.856], [3.888, 2.403, 23.289], [6.402, 6.227, 17.842], [2.599, 4.156, 23.659], [8.65, 10.362, 13.78], [1.222, 4.155, 22.19], [0.1, 9.405, 21.893], [7.88, 5.898, 21.699], [7.874, 9.4, 21.698], [10.061, 3.393, 16.471], [3.884, 9.403, 23.29], [0.895, 5.855, 14.839], [5.353, 5.904, 21.892], [5.038, 7.653, 23.71], [6.639, 4.164, 19.937], [2.626, 9.403, 21.707], [2.324, 6.473, 16.202], [9.736, 9.56, 18.661], [0.194, 3.858, 18.301], [4.811, 9.315, 18.162], [7.844, 7.652, 23.651], [7.119, 0.569, 19.978], [3.879, 4.141, 19.116], [1.221, 7.656, 22.191], [9.128, 7.504, 19.984], [2.593, 0.653, 23.661], [3.244, 9.619, 19.548], [1.35, 7.508, 19.97], [3.89, 5.903, 23.287], [6.57, 1.974, 17.664], [6.473, 4.154, 22.184], [1.586, 0.659, 20.124], [10.285, 7.656, 23.714], [5.04, 4.154, 23.712], [2.596, 7.656, 23.663], [0.712, 7.853, 16.493], [1.446, 4.172, 20.082], [9.133, 9.403, 23.282], [2.63, 5.907, 21.706], [0.102, 2.405, 21.893], [5.349, 9.405, 21.894], [1.196, 5.726, 18.005], [9.135, 2.404, 23.283], [6.143, 0.024, 16.848], [0.502, 0.611, 18.413], [5.036, 0.654, 23.714], [2.921, 2.448, 19.704], [7.843, 0.656, 23.647], [10.283, 0.654, 23.711], [0.028, 7.655, 18.441], [3.136, 7.946, 15.179], [7.846, 4.156, 23.66], [7.247, 8.906, 17.698], [6.466, 0.655, 22.182], [7.876, 2.412, 21.699], [7.964, 9.212, 19.615], [0.105, 5.906, 21.898], [10.287, 4.152, 23.713], [9.565, 1.955, 18.886], [1.219, 0.655, 22.189], [9.134, 5.902, 23.285], [6.055, 7.428, 15.232], [3.167, 4.731, 15.536], [6.469, 7.655, 22.181], [3.89, 7.608, 19.916], [2.681, 5.941, 19.566], [4.118, 0.923, 19.548], [1.96, 9.64, 18.006], [2.628, 2.401, 21.707], [7.867, 5.937, 19.476], [5.35, 2.405, 21.894], [7.657, 2.446, 19.376], [3.757, 6.363, 17.714], [1.837, 9.903, 15.335], [9.046, 4.338, 19.275], [4.786, 8.662, 14.658], [9.448, 1.561, 14.448], [1.671, 2.398, 18.135], [8.911, 6.61, 17.69], [4.594, 10.264, 15.572], [8.463, 6.966, 14.973], [5.0, 4.397, 17.223], [4.97, 8.507, 12.847], [7.523, 7.373, 16.564], [5.223, 7.574, 18.603], [7.849, 3.436, 12.426], [10.249, 7.329, 14.842], [6.596, 7.669, 20.021], [0.296, 0.784, 16.433], [7.07, 7.096, 13.632], [7.24, 0.873, 12.868], [1.75, 4.21, 14.329], [8.958, 5.776, 12.2]]}, "structure_after_r2SCAN": {"cell_angstrom": [10.5, 10.5, 29.0], "elements": "O O O O O O O O Si O Si O O O Si O Si O O Si O Si O O Si Si Si O O O Si O O O Si O Si O O O Si O O O O O O O O Si Si Si Si O Si O O O O Si O O Si O Si O Si O O O Si Si Hf O O Hf Hf O O O O Hf O O O O O Hf O Hf O O O O Hf O O Hf O Hf O Hf O O O O O O Hf O O O O Hf Hf Hf O Hf O O Hf O O O Hf O Hf O O O Hf Hf O O Hf O Hf O O O Hf O Hf O La O Ga O O O O O La O Ga Ga O Ga O O Ga O Ga O", "tags": "00101010110110110010100000011110010101010110100010100010111100111010101121212222121221211112112121121212221122221211212211212212212211211112121111111111111111111111", "positions_angstrom": [[5.346, 7.885, 5.604], [6.791, 5.822, 6.005], [7.732, 9.789, 10.277], [0.037, 2.566, 6.82], [6.267, 5.486, 12.51], [3.437, 4.273, 8.239], [8.92, 7.43, 10.414], [1.665, 0.792, 5.852], [3.911, 9.121, 11.56], [7.038, 1.802, 10.296], [1.586, 2.216, 6.614], [7.391, 4.794, 10.184], [0.476, 9.38, 10.246], [2.336, 8.826, 7.351], [7.957, 0.707, 9.567], [1.086, 1.28, 11.25], [7.77, 0.373, 6.453], [4.191, 5.452, 5.981], [4.05, 0.221, 11.701], [1.474, 7.513, 7.827], [5.35, 2.528, 12.191], [8.383, 5.905, 6.274], [7.542, 0.557, 8.049], [5.347, 9.317, 7.801], [9.937, 8.491, 6.064], [5.214, 8.133, 8.916], [2.143, 9.734, 5.99], [0.656, 3.803, 12.407], [9.822, 8.627, 14.148], [4.142, 8.645, 10.026], [10.392, 0.256, 10.91], [5.153, 6.782, 8.0], [8.458, 3.424, 8.14], [1.78, 3.497, 10.059], [2.932, 2.97, 9.054], [2.88, 2.582, 12.308], [5.375, 6.476, 6.403], [7.434, 8.29, 12.426], [8.534, 5.994, 7.9], [2.368, 8.676, 11.838], [9.028, 3.075, 6.642], [6.832, 9.795, 15.238], [9.901, 5.081, 9.87], [8.937, 9.77, 6.154], [0.588, 6.894, 11.622], [9.098, 7.178, 5.528], [3.725, 9.862, 5.549], [1.899, 6.135, 7.048], [9.529, 1.017, 9.757], [8.52, 4.809, 9.01], [7.623, 8.298, 10.782], [2.922, 4.879, 6.808], [5.168, 9.394, 6.172], [10.449, 7.977, 7.519], [9.889, 1.768, 15.316], [0.84, 8.941, 5.286], [6.411, 7.7, 9.92], [9.621, 10.407, 12.257], [0.835, 2.002, 14.61], [1.48, 2.82, 11.493], [6.382, 10.398, 5.739], [2.355, 1.893, 8.001], [1.294, 8.092, 10.757], [4.042, 2.207, 9.941], [6.843, 1.988, 11.899], [8.192, 1.866, 5.945], [4.079, 1.834, 11.523], [2.261, 3.598, 6.017], [1.764, 7.318, 9.405], [8.988, 4.465, 5.79], [9.758, 6.194, 11.045], [7.517, 4.746, 11.828], [3.26, 1.856, 23.007], [5.794, 5.687, 17.56], [1.971, 3.609, 23.377], [8.196, 10.087, 13.683], [0.595, 3.608, 21.907], [-0.527, 8.858, 21.61], [7.252, 5.351, 21.416], [7.247, 8.853, 21.416], [9.582, 3.054, 16.251], [3.257, 8.856, 23.007], [0.332, 5.41, 14.634], [4.726, 5.357, 21.609], [4.411, 7.106, 23.428], [6.011, 3.634, 19.694], [1.999, 8.856, 21.424], [1.75, 6.054, 15.966], [9.184, 8.997, 18.429], [-0.401, 3.352, 18.114], [4.25, 8.794, 17.923], [7.217, 7.105, 23.368], [6.53, 0.031, 19.669], [3.256, 3.614, 18.806], [0.594, 7.109, 21.908], [8.499, 6.947, 19.725], [1.966, 0.106, 23.378], [2.64, 9.111, 19.252], [0.743, 6.979, 19.698], [3.263, 5.356, 23.005], [5.912, 1.556, 17.42], [5.846, 3.608, 21.902], [0.964, 0.118, 19.844], [9.658, 7.109, 23.432], [4.413, 3.607, 23.429], [1.969, 7.109, 23.38], [0.138, 7.371, 16.291], [0.856, 3.635, 19.826], [8.506, 8.856, 22.999], [2.003, 5.36, 21.423], [-0.525, 1.859, 21.611], [4.722, 8.858, 21.612], [0.629, 5.208, 17.762], [8.507, 1.857, 23.0], [5.571, -0.413, 16.668], [-0.104, 0.072, 18.11], [4.409, 0.108, 23.431], [2.312, 1.921, 19.421], [7.216, 0.109, 23.364], [9.656, 0.107, 23.428], [-0.604, 7.053, 18.19], [2.566, 7.535, 14.916], [7.218, 3.61, 23.377], [6.695, 8.4, 17.436], [5.839, 0.108, 21.899], [7.249, 1.865, 21.416], [7.384, 8.675, 19.34], [-0.522, 5.359, 21.616], [9.66, 3.606, 23.43], [8.949, 1.433, 18.57], [0.592, 0.108, 21.906], [8.507, 5.355, 23.002], [5.488, 7.077, 15.035], [2.573, 4.27, 15.329], [5.841, 7.108, 21.898], [3.281, 7.087, 19.663], [2.108, 5.418, 19.291], [3.52, 0.403, 19.289], [1.452, 9.256, 17.655], [2.001, 1.854, 21.425], [7.228, 5.378, 19.215], [4.723, 1.858, 21.611], [7.061, 1.936, 19.124], [3.176, 5.901, 17.452], [1.264, 9.534, 15.001], [8.428, 3.784, 19.09], [4.212, 8.296, 14.533], [8.652, 1.392, 14.407], [1.055, 1.875, 17.874], [8.313, 5.989, 17.447], [4.009, 9.907, 15.413], [7.89, 6.613, 14.789], [4.392, 3.823, 16.865], [4.728, 8.366, 12.757], [6.933, 6.842, 16.361], [4.61, 7.039, 18.335], [7.775, 3.238, 12.348], [9.676, 6.867, 14.613], [5.981, 7.13, 19.741], [-0.331, 0.34, 16.139], [6.544, 6.993, 13.437], [6.911, 0.566, 12.597], [1.16, 3.762, 14.138], [8.871, 5.598, 12.268]]}, "run_times": ["melt and quench of 2 cells with the learned potential PET-MAD, 64 runs (164 atoms): 2,254 to 5,695 s each on 4 vCPUs (AMD EPYC, Intel Xeon).", "r²SCAN relaxation, 128 runs (164 atoms): 129 to 1,368 s each on 16 vCPUs (AMD EPYC, Intel Xeon).", "HSE06 single point, 4 runs (164 atoms): 398 to 776 s each on 16 vCPUs (AMD EPYC)."]}